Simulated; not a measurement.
{"formula": "Sr2Ir4Sn3Bi", "space_group": "P-4m2", "property": "optical response and colour of a metal", "method": {"name": "r²SCAN", "program": "dft", "known_error": "In our tests on 21 metals, its reflectance near 633 nm missed the measured one by 4 percentage points in the median, but by 19 to 28 in copper, TiN and AuAl₂, and in an earlier test by 38 in VN."}, "notes": ["The spectrum is that of independent particles, without local fields or spin–orbit coupling. The free electrons' damping isn't calculated, but taken as 0.1 eV. The transitions between bands are smeared by 0.1 eV, and their lifetimes, which would smooth peaks and dips, are left out.", "A reflectance is a flat surface's at normal incidence, and the colour is that of its mirror reflection in daylight. They and ε are means over polarisations. The film is free-standing and has that mean ε, and the sunlight is AM1.5G. The sphere is far smaller than the wavelength, and a value for a range is a mean over photon energy.", "The lowest plasmon is taken as the first energy at which ε₁ rises through zero with an ε₂ under 2, or under 5 if that zero is sharp. The strongest peak of energy loss can lie far higher. Over 8 eV ε₁ often grazes zero, so the plasmon can be many eV wide, and another zero could have counted. Its energy hasn't been tested against measurement."], "structure": {"cell": {"a": 4.581, "c": 10.829}, "sites": [["Sr", "2g", 0, 0.5, 0.2408], ["Ir", "1a", 0, 0, 0], ["Ir", "1b", 0.5, 0.5, 0], ["Ir", "2g", 0, 0.5, 0.6315], ["Sn", "1c", 0.5, 0.5, 0.5], ["Sn", "2g", 0, 0.5, 0.8741], ["Bi", "1d", 0, 0, 0.5]], "relaxed_in": "r²SCAN", "starting_structure": "a calculated one from the Alexandria database"}, "values": {"unscreened_plasma_energy_of_free_electrons_eV": 3.3, "least_unscreened_plasma_energy_over_polarisations_eV": 1.9, "polarisation_of_plasmon_and_onset": "across c", "lowest_plasmon_eV": 12.4, "interband_onset_eV": null, "reflectance_percent": {"450 nm": 40, "550 nm": 52, "633 nm": 59, "650 nm": 61}, "permittivity_at_633_nm": {"ε1": -6.2, "ε2": 13}, "interband_ε2": {"0.5 eV": 58, "0.75 eV": 43, "1 eV": 38, "1.25 eV": 36, "1.5 eV": 29, "2 eV": 13, "3 eV": 10, "5 eV": 6.8}, "plasmonic_quality_−ε1/ε2_at_633_nm": 0.46, "colour_CIELAB": {"L*": 77, "a*": 1, "b*": 11, "C*": 11}, "sunlight_absorbed_by_an_opaque_piece_percent": 41, "daylight_through_a_10_nm_film_percent": 35, "width_of_hyperbolic_range_eV": 0.0, "absorption_of_a_small_sphere_in_water_um2_per_um3": {"400 to 700 nm": 23, "700 to 1350 nm": 4.9}, "mean_interband_ε2_from_800_to_2500_nm": 39}, "ground_state": {"method": "r²SCAN", "program": "dft", "energy_above_hull_meV_per_atom": 95, "magnetic_order": "none"}, "notes_on_the_results": {"notes": ["The free electrons' plasma energy is 3.30 eV (3.8 across c and 1.9 along c). The plasmon is given for light polarised across c, where the crystal conducts best. That polarisation's ε₁ first rises through zero at 2.71 eV, but with an ε₂ of 8.7 that is too damped to count as a plasmon. The lowest zero that is sharp, or has little loss, is the plasmon at 12.40 eV.", "Up to 8 eV, the mean ε₂ of the transitions between bands has a local peak of 7.9 at 5.6 eV. For light polarised across c, the ε₂ of the transitions between bands is already over 1 at 0.3 eV, the lowest energy that is looked at, so no onset is given. A clear window, in which it stays under 1 just above the plasmon, is looked for only where the plasmon lies under 5 eV.", "At 633 nm, by axis, ε is −4.4 + 15i across c and −9.8 + 11i along c. Depending on the polarisation, it reflects 55% across c and 67% along c, a contrast of 11 points by the unrounded values.", "Between 0.5 and 5 eV, a small sphere of it in water absorbs with its most prominent peak at 3.76 eV, where its cross-section for each volume is 50 μm² per μm³ and ε is −0.98 + 5.9i for the polarisation that absorbs most. The sphere's plasmon needs ε₁ near −3.5 and a small ε₂.", "From 6.16 eV to 7.44 eV, ε₁ is negative for one polarisation and positive for another, and that is the widest of several such stretches. But to count as hyperbolic it has to be larger in size than ε₂ in both, and no such range is 0.05 eV wide. Within that stretch it comes nearest at 7.16 eV, where ε is −0.69 + 5.6i across c and 0.75 + 5.6i along c."]}, "run_times": {"this_property": ["r²SCAN single point with independent-particle optics (10 atoms, 256 k-points, 128-point k-mesh for the optics, 171 bands, k·p interpolation between the k-points): 4.9 min on 4 vCPUs (Intel Xeon)."]}}